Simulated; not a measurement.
{"formula": "Cr4GaAl", "space_group": "P4/mmm", "property": "plasma frequency and Fermi velocity", "method": {"name": "r²SCAN", "program": "The DFT code and BoltzTraP2 26.3.1", "known_error": "In our tests on 28 metals, its plasma frequencies missed the measured ones by 13% in the median and were mostly too high, most of all in the magnets Fe and FeSn, at 1.7 and 2.6 times the measured."}, "notes": ["BoltzTraP2 interpolated the bands from 4048 irreducible k-points. The sums over the Fermi surface are at 300 K, without spin–orbit coupling. The plasma frequency is Drude's, unscreened. All electrons are taken to have one mean free path λ, which isn't calculated. Correlations that make electrons heavier are left out.", "These are the figures of the magnetic order that is given, and can change much with that order.", "The remaining notes are on the crystal's structure and ground state.", "r²SCAN puts the magnetic metals Cr, Fe and Co too low in energy beside many of their compounds, so one that has been made can seem unstable, most of all where that element is among its competing phases.", "r²SCAN can give a metal moments that are too large, or that the real one lacks, and can choose the wrong order."], "caution": "Some of these results are doubtful; see the notes after them.", "values": {"plasma_frequency_eV": 1.32, "rms_fermi_velocity_1e5_m_per_s": 2.28, "resistivity_times_mean_free_path_1e-16_ohm_m2": 76.3, "lowest_plasma_frequency_eV": 0.72, "highest_plasma_frequency_eV": 1.54, "resistivity_times_mean_free_path_along_best_axis_1e-16_ohm_m2": 58.4, "resistivity_times_mean_free_path_along_worst_axis_1e-16_ohm_m2": 197, "spin_polarisation_of_current_percent": -35}, "structure": {"cell": {"a": 3.02, "c": 8.821}, "sites": [["Cr", "2g", 0, 0, 0.3258], ["Cr", "2h", 0.5, 0.5, 0.1733], ["Ga", "1a", 0, 0, 0], ["Al", "1d", 0.5, 0.5, 0.5]], "relaxed_in": "r²SCAN", "starting_structure": "a calculated one from the Open Quantum Materials Database"}, "ground_state": {"method": "r²SCAN", "program": "dft", "energy_above_hull_meV_per_atom": 17, "magnetic_order": "ferrimagnetic"}, "notes_on_the_results": {"notes": ["The plasma frequency is 1.54 eV in the ab plane and 0.72 along c, with a root mean square of 1.32.", "The resistivity times λ is 58.4 × 10⁻¹⁶ Ω m² in the ab plane and 197 along c, with a harmonic mean of 76.3.", "The mean plasma frequency is 0.76 eV for the majority spin and 1.09 eV for the minority spin, which add in squares. In these sums the two spins have 0.12 and 0.05 states per eV and atom, with root-mean-square velocities of 1.56 and 3.38 × 10⁵ m/s. With one relaxation time, the current's spin polarisation is 35%, in favour of the minority spin.", "In this method it has few carriers, whose number rests on a slight overlap of the bands, so these figures are only rough."]}, "run_times": {"this_property": ["r²SCAN single point with band energies (6 atoms, 1,024 k-points, bands at 105 k-points, spin-polarised): 26 s on 4 vCPUs (AMD EPYC).", "r²SCAN single point with band energies, 12 runs (6 atoms, 1,024 k-points, spin-polarised): from 11 s (bands at 234 k-points) to 17 s (bands at 1,012 k-points) on 16 vCPUs (AMD EPYC), summing to 2.8 min.", "BoltzTraP2, band interpolation and Boltzmann transport, 4 runs (6 atoms, 12 bands): from 6 s (105 irreducible k-points) to 24 s (1,496 irreducible k-points) on 4 vCPUs (AMD EPYC), summing to 44 s.", "BoltzTraP2, band interpolation and Boltzmann transport (6 atoms, 12 bands, 4,048 irreducible k-points): 1.9 min on 32 vCPUs (AMD EPYC).", "Together these used 1.9 vCPU-hours."]}}